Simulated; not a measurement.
{"formula": "ZrMnGe2", "space_group": "P4/nmm", "property": "relaxed structure and formation energy", "method": {"name": "r²SCAN", "program": "dft", "known_error": "On magnetic metals in our tests, it missed measured formation enthalpies by 0.08 eV per atom and volumes by 2% on average. Its competing phases and elements may have used any of our builds. Put on one zero, their energies agreed within 0.13 meV per atom in nine of ten, but about one magnetic run in fifty ended in another state."}, "notes": ["A learned potential took the relaxation's first steps, and DFT finished it. No distortion of lower symmetry was looked for, except any that an order of spins or orbitals brings, so the crystal may be unstable against one.", "The hull is built from a list of measured and predicted phases of these elements, in the same method. Most of those were relaxed by a learned potential and then loosely by DFT, which in a few left the potential's cell as it was.", "In our tests the cohesive energies of 22 transition metals missed by 0.4 eV per atom on average, and a compound carries its elements' errors in proportion.", "The states at the Fermi level are averaged over about 0.1 eV.", "A label such as Ge1 counts that element's sites, in the structure's order.", "The formation energy is relative to ω-Zr (lower in r²SCAN than its usual form), antiferromagnetic δ-Mn (lower in r²SCAN than its usual form) and diamond Ge.", "r²SCAN can give a metal moments that are too large, or that the real one lacks, and can choose the wrong order."], "values": {"formation_energy_eV_per_atom": -0.537, "energy_above_hull_meV_per_atom": 5, "cohesive_energy_eV_per_atom": 4.71, "band_gap_eV": 0.0, "states_at_fermi_level_per_eV_per_atom": 0.36, "unenhanced_sommerfeld_coefficient_mJ_per_K2_per_mol_of_atoms": 0.84, "density_g_per_cm3": 7.02, "volume_Å3_per_atom": 17.23, "magnetic_order": "antiferromagnetic", "kind_of_order_is_decided_in_this_method": true, "net_moment_μB_per_formula_unit": 0.0, "dimensions_of_bonding": 3, "is_polar": false, "nearest_neighbours_Å": {"Mn–Ge": 2.56, "Ge–Ge": 2.71, "Zr–Ge": 2.83}, "neighbours": {"Zr": "8 Ge (4 at 2.83 and 4 at 2.89 Å) and 4 Mn at 3.18 Å [distorted cuboctahedron]", "Mn": "4 Ge at 2.56 Å, 4 Mn at 2.71 Å and 4 Zr at 3.18 Å [cuboctahedron]", "Ge1": "4 Ge at 2.71 Å and 4 Zr at 2.89 Å", "Ge2": "4 Mn at 2.56 Å and 4 Zr at 2.83 Å"}, "shortest_distances_of_other_pairs_Å": {"Zr–Zr": 3.83}, "lowest_mixture_of_other_formulas": [{"formula": "ZrGe2", "space_group": "Cmcm", "share_of_atoms": 0.469, "formation_energy_eV_per_atom": -0.625, "structure_is_from": "the Materials Project"}, {"formula": "ZrMnGe", "space_group": "P-62m", "share_of_atoms": 0.281, "formation_energy_eV_per_atom": -0.711, "structure_is_by_analogy": true}, {"formula": "Mn5Ge3", "space_group": "P6_3/mcm", "share_of_atoms": 0.25, "formation_energy_eV_per_atom": -0.193, "structure_is_from": "the Materials Project"}], "energy_above_that_mixture_meV_per_atom": 5}, "structure": {"origin_choice": 2, "cell": {"a": 3.827, "c": 9.411}, "sites": [["Zr", "2c", 0.25, 0.25, 0.2694], ["Mn", "2a", 0.75, 0.25, 0], ["Ge", "2b", 0.75, 0.25, 0.5], ["Ge", "2c", 0.25, 0.25, 0.8197]], "relaxed_in": "r²SCAN", "before_relaxation": {"source": "a calculated one from the Alexandria database", "space_group": "P4/nmm", "origin_choice": 2, "cell": {"a": 3.776, "c": 9.426}, "sites": [["Zr", "2c", 0.25, 0.25, 0.2661], ["Mn", "2a", 0.75, 0.25, 0], ["Ge", "2b", 0.75, 0.25, 0.5], ["Ge", "2c", 0.25, 0.25, 0.8304]]}}, "notes_on_the_results": {"notes": ["Another structure of this formula, one from the Materials Project in space group Pbam, lies 4 meV per atom below the crystal, which counts as a tie, and its volume is about 4% smaller."]}, "run_times": {"relaxation_and_ground_state": ["The learned potential PET-OMat, first guess at the structure, which DFT may not use (8 atoms): 9 s on 4 vCPUs (AMD EPYC).", "r²SCAN single point, 21 runs: from 11 s (8 atoms, 324 k-points, light settings) to 61 s (8 atoms, 784 k-points, spin-polarised) on 4 vCPUs (Intel Xeon), summing to 9.6 min.", "r²SCAN single point, 14 runs (spin-polarised): from 5 s (16 atoms, 144 k-points, light settings) to 56 s (32 atoms, 196 k-points) on 16 vCPUs, summing to 5.2 min.", "r²SCAN relaxation, 6 runs (spin-polarised): from 5 s (8 atoms, 294 k-points, 6 steps) to 3.0 min (32 atoms, 98 k-points, 6 steps) on 16 vCPUs, summing to 4.9 min.", "r²SCAN single point with band energies (8 atoms, 784 k-points, bands at 160 k-points, spin-polarised): 38 s on 16 vCPUs (Intel Xeon).", "Together these used 3.5 vCPU-hours."]}}